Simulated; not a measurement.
{"material": "amorphous Ge₃₃S₃₇Se₃₀", "family": "infrared chalcogenide glasses", "design": {"base": "S", "second": "Se", "second_percent": 30, "third": "Ge", "third_percent": 33, "fourth": null, "fourth_percent": 0}, "nominal_atomic_percent": {"Ge": 33.0, "S": 37.0, "Se": 30.0}, "method": "One cell of this glass, which learned potentials quenched from the melt and DFT then relaxed. One cell's values scatter about the glass's. The melts were cooled under a load, which was chosen to bring six trial glasses near their measured densities. So fast a quench leaves more disorder than a real glass has, and the composition may really crystallise or unmix. VASP then calculated the cells in r²SCAN+rVV10 at one k-point, without spin. A cell counts as relaxed if no force is over 0.15 eV/Å. A learned potential proposes how the ions follow a strain or a field, and directions in which it slides are pinned. That can leave one cell's modulus a fifth too high. The moduli are Voigt's averages, an upper bound. Neighbours are counted within 0.4 Å of the sum of their covalent radii but not across four-membered rings, and their means are over the atoms. The mean bond length averages each kind of bond's median. The formation energy is from the elements' crystals and molecules, whose runs had their own cutoff and k-meshes, with no correction. The electrons' responses are plain r²SCAN's. The spectrum is of independent electrons on a finer mesh, with the empty bands raised by HSE06's shift. Tauc's line is fitted where α is 100,000 to 400,000 per cm. The index is at 1550 nm, from that spectrum alone. The index leaves out the defects' absorption, below the Tauc gap or under 0.25 eV in r²SCAN. A nearly gapless cell's index can be a fifth from the others'.", "check_against_measurements": {"summary": "Against measurements on chalcogenide films and glasses, this method's mean error, and its root-mean-square error in a change, were: density 3% low and 4% (32 cases, and 1 with no value); Young's modulus 14% low and 20% (32 cases); index 7% high and 11% (18 cases); dielectric constant κ 4% high and 24% (8 cases, and 2 with no value); Tauc gap 22% low and 29% (27 cases). Over amorphous materials of all sorts, they were 1% high and 2% for 50 bond lengths, and 1% high and 13% for 53 coordination numbers. Between like materials the Tauc gap did no better than predicting no change. There were too few cases to judge dielectric constant κ. No formation energy or thermal conductivity was compared.", "properties": {"density": {"bar": "met", "least_change_taken_as_resolved": "10%"}, "Young's modulus": {"bar": "missed, with an error in a change of 20%, against a bar of 13% and 44% for predicting no change", "least_change_taken_as_resolved": "22%"}, "refractive index": {"bar": "missed, with an error in a change of 11%, against a bar of 3.5% and 22% for predicting no change", "least_change_taken_as_resolved": "13%"}, "mean bond length": {"bar": "missed, with an error in a change of 2.7% among films, against a bar of 2% and 22% for predicting no change", "least_change_taken_as_resolved": "4%"}, "mean coordination number": {"bar": "missed, with an error in a change of 13% (15% among films), against a bar of 10% and 69% for predicting no change", "least_change_taken_as_resolved": "17%"}}, "failed": {"Tauc gap, between like materials": "an error in a change of 29%, against a bar of 9% and 24% for predicting no change"}}, "atoms_in_the_cell": {"Ge": 33, "S": 37, "Se": 30}, "density_g_per_cm3": 3.467, "youngs_modulus_gpa": 19.004, "mean_coordination": 2.66, "mean_bond_length_angstrom": 2.299, "formation_energy_ev_per_atom": -0.248, "static_dielectric_constant": 7.873, "refractive_index": 2.307, "tauc_gap_ev": 1.637, "bulk_modulus_gpa": 14.237, "shear_modulus_gpa": 7.438, "electronic_dielectric_constant": 5.333, "hse06_gap_between_levels_at_gamma_ev": 1.542, "failures": [], "structure_from_the_learned_potential": {"cubic_cell_side_angstrom": 14.158, "positions_angstrom": {"Ge": [[5.727, 3.124, 3.632], [4.519, 2.405, 9.917], [3.22, 1.579, 3.384], [4.428, 10.021, 5.037], [3.104, 11.338, 2.579], [9.679, 0.025, 7.928], [0.163, 6.598, 9.396], [1.273, 2.981, 8.666], [11.134, 7.387, 6.524], [7.55, 4.243, 0.618], [7.421, 2.122, 9.359], [14.024, 5.175, 1.655], [11.633, 7.338, 0.082], [8.462, 7.376, 8.506], [11.109, 6.941, 10.786], [12.765, 0.566, 10.079], [0.104, 7.365, 5.899], [0.63, 2.273, 1.306], [3.91, 10.504, 8.406], [12.956, 1.287, 6.728], [8.529, 5.462, 3.537], [10.967, 13.745, 4.363], [6.93, 9.597, 7.361], [0.16, 13.434, 2.79], [13.609, 9.013, 11.921], [9.871, 9.888, 1.402], [9.507, 0.303, 11.496], [4.493, 7.668, 13.162], [4.414, 10.721, 13.603], [9.375, 12.877, 1.014], [1.664, 7.692, 3.471], [4.958, 4.775, 12.523], [2.485, 11.153, 10.852]], "S": [[0.024, 3.123, 6.827], [3.461, 12.01, 4.658], [4.598, 6.558, 11.226], [1.994, 6.354, 5.2], [6.264, 7.632, 8.181], [1.135, 11.695, 1.679], [11.737, 9.084, 10.717], [13.107, 12.8, 9.027], [11.741, 1.617, 4.913], [0.744, 7.265, 11.452], [5.927, 0.675, 10.152], [9.601, 8.225, 14.124], [0.246, 3.548, 3.125], [10.742, 9.149, 3.339], [9.184, 2.373, 10.723], [3.914, 12.304, 12.127], [12.653, 5.915, 5.562], [2.556, 12.203, 8.863], [5.941, 11.368, 8.274], [7.14, 4.32, 12.597], [6.337, 2.633, 1.529], [3.568, 3.756, 3.742], [11.645, 5.822, 12.628], [3.423, 9.255, 10.18], [2.826, 9.131, 13.672], [8.887, 6.885, 10.638], [1.479, 6.731, 1.51], [4.748, 11.993, 1.288], [9.17, 13.023, 9.772], [3.107, 1.782, 8.289], [3.426, 9.082, 6.75], [7.39, 6.155, 1.772], [13.333, 0.558, 1.274], [13.216, 8.905, 14.107], [9.064, 9.485, 7.932], [9.578, 0.217, 2.715], [11.421, 1.562, 8.455]], "Se": [[9.456, 7.667, 4.49], [12.016, 6.28, 2.149], [8.148, 14.013, 13.399], [9.778, 3.505, 3.006], [6.746, 9.833, 4.992], [6.077, 4.043, 9.142], [1.356, 0.482, 4.476], [3.514, 2.967, 11.978], [0.098, 13.537, 7.287], [10.082, 12.56, 6.279], [0.069, 9.161, 4.313], [2.027, 5.212, 8.853], [0.205, 2.197, 10.651], [12.682, 12.193, 3.948], [6.248, 9.265, 13.282], [2.79, 1.3, 1.075], [9.355, 5.726, 7.093], [11.264, 11.586, 0.441], [6.923, 4.564, 5.1], [8.12, 1.582, 7.161], [0.076, 3.881, 13.829], [5.296, 0.832, 4.24], [0.366, 11.211, 11.891], [4.309, 5.751, 0.398], [12.187, 5.575, 9.159], [9.854, 3.678, 0.683], [11.769, 0.244, 12.182], [3.742, 8.933, 2.932], [0.203, 8.49, 7.976], [7.909, 11.141, 1.713]]}}, "structure_relaxed_by_dft": {"cubic_cell_side_angstrom": 14.18, "positions_angstrom": {"Ge": [[5.808, 3.029, 3.691], [4.585, 2.44, 9.798], [3.26, 1.627, 3.372], [4.448, 10.033, 5.076], [3.063, 11.365, 2.631], [9.733, 14.163, 7.83], [0.063, 6.564, 9.519], [1.276, 2.952, 8.613], [10.828, 7.327, 6.214], [7.584, 4.078, 0.668], [7.513, 2.185, 9.187], [14.058, 5.275, 1.686], [11.626, 7.504, 0.297], [8.472, 7.345, 8.604], [11.073, 7.003, 10.95], [12.816, 0.516, 9.992], [14.109, 7.259, 5.974], [0.688, 2.383, 1.263], [3.933, 10.472, 8.419], [13.004, 1.199, 6.641], [8.475, 5.4, 3.606], [10.967, 13.639, 4.225], [6.965, 9.54, 7.319], [0.144, 13.556, 2.761], [13.638, 9.035, 12.018], [10.028, 10.289, 1.676], [9.53, 0.395, 11.387], [4.475, 7.588, 13.245], [4.427, 10.649, 13.71], [9.356, 13.072, 0.844], [1.584, 7.735, 3.586], [5.007, 4.708, 12.536], [2.536, 11.103, 10.899]], "S": [[0.017, 3.076, 6.781], [3.476, 12.034, 4.709], [4.753, 6.537, 11.272], [1.87, 6.316, 5.259], [6.266, 7.628, 8.222], [1.126, 11.717, 1.707], [11.763, 9.131, 10.814], [13.193, 12.755, 8.969], [11.813, 1.485, 4.801], [0.751, 7.285, 11.541], [6.02, 0.714, 9.959], [9.639, 8.436, 0.473], [0.294, 3.601, 3.113], [10.628, 10.196, 3.748], [9.261, 2.463, 10.57], [4.01, 12.211, 12.17], [12.548, 5.771, 5.648], [2.625, 12.204, 8.933], [5.954, 11.347, 8.184], [7.162, 4.147, 12.655], [6.46, 2.419, 1.618], [3.678, 3.784, 3.755], [11.519, 5.97, 12.866], [3.435, 9.196, 10.181], [2.813, 9.086, 13.698], [8.848, 7.043, 10.793], [1.52, 6.814, 1.586], [4.748, 11.962, 1.348], [9.165, 13.083, 9.714], [3.172, 1.867, 8.15], [3.386, 9.076, 6.767], [7.245, 5.958, 1.804], [13.464, 0.649, 1.131], [13.255, 9.022, 0.032], [9.103, 9.423, 7.888], [9.596, 0.288, 2.652], [11.495, 1.53, 8.379]], "Se": [[9.391, 7.459, 4.163], [12.056, 6.346, 2.301], [8.17, 0.148, 13.314], [9.809, 3.487, 3.089], [6.761, 9.722, 4.95], [6.14, 4.1, 9.042], [1.408, 0.542, 4.429], [3.546, 2.94, 11.853], [0.147, 13.487, 7.213], [10.171, 12.497, 6.225], [14.073, 9.104, 4.414], [1.932, 5.21, 8.882], [0.304, 2.056, 10.6], [12.648, 12.11, 3.61], [6.254, 9.153, 13.524], [2.862, 1.43, 1.038], [9.371, 5.596, 7.375], [11.237, 11.823, 0.212], [6.993, 4.374, 5.218], [8.265, 1.616, 7.007], [0.098, 4.03, 13.84], [5.268, 0.748, 4.26], [0.417, 11.22, 11.937], [4.15, 5.603, 0.351], [12.132, 5.508, 9.415], [9.915, 3.644, 0.764], [11.784, 0.255, 12.088], [3.681, 8.958, 3.008], [0.09, 8.417, 8.041], [7.896, 11.355, 1.527]]}}, "run_times": ["melt and quench on a learned NEP in LAMMPS, and an anneal on PET-MAD-S 1.6, 6 runs (100 atoms): 720 to 1,235 s each on 4 vCPUs (AMD EPYC, Intel Xeon).", "r²SCAN+rVV10 relaxation in VASP, 6 runs (100 atoms): 229 to 3,378 s each on 16 vCPUs (AMD EPYC, Intel Xeon).", "r²SCAN response to a field in VASP, 4 runs (100 atoms): 1,514 to 2,104 s each on 16 vCPUs (AMD EPYC).", "r²SCAN+rVV10 force constants in VASP, 4 runs (100 atoms): 497 to 1,105 s each on 16 vCPUs (AMD EPYC, Intel Xeon).", "r²SCAN+rVV10 elastic constants in VASP, 6 runs (100 atoms): 899 to 1,704 s each on 16 vCPUs (AMD EPYC).", "HSE06 levels in VASP, 4 runs (100 atoms): 143 to 253 s each on 16 vCPUs (AMD EPYC, Intel Xeon).", "r²SCAN optical spectrum in VASP, 4 runs (100 atoms): 354 to 770 s each on 16 vCPUs (AMD EPYC, Intel Xeon)."]}